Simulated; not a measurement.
{"formula": "SrCaZnAs2", "space_group": "Cmc2_1", "property": "electronic permittivity and Born charges", "method": {"name": "HSE06 perturbation theory, with the ions held, on the structure from r²SCAN+rVV10", "program": "dft", "known_error": "In our tests of HSE06 on 19 crystals without moments, the electronic permittivity was typically 2% from the measured one, and at worst 35% too low."}, "notes": ["The indices and the reflectance, at normal incidence, hold well below the gap and above the vibrations, and the polarisability is by Clausius and Mossotti's relation. A single permittivity is a mean over directions, and the single index and the reflectance follow from the mean electronic permittivity. The principal indices are listed lowest first, and the birefringence is their spread.", "Tensors have x along a and y in the plane of a and b, and a Born tensor is that of the atom at its site's listed position, with a row for each direction of the field. An element's sites are numbered in the structure's order.", "The structure's stability wasn't tested in HSE06."], "caution": "Some of these results are doubtful; see the notes after them.", "structure": {"cell": {"a": 4.261, "b": 16.57, "c": 6.993}, "sites": [["Sr", "4a", 0, 0.2024, 0], ["Ca", "4a", 0, 0.025, 0.3083], ["Zn", "4a", 0, 0.408, 0.1511], ["As", "4a", 0, 0.1641, 0.5573], ["As", "4a", 0, 0.44, 0.5195]], "relaxed_in": "r²SCAN+rVV10", "starting_structure": "a guess, made by putting other elements into another crystal's structure, and relaxing or resizing it with learned potentials"}, "values": {"electronic_permittivity": 8.75, "refractive_index": 2.96, "principal_refractive_indices": [2.928, 2.965, 2.983], "birefringence": 0.055, "reflectance_below_the_gap": 0.245, "electronic_polarisability_Å3_per_formula_unit": 21.2, "electronic_permittivity_tensor": [[8.9, 0, 0], [0, 8.57, 0], [0, 0, 8.79]], "born_charges_e": [{"site": "Sr", "mean": 2.5, "tensor": [[2.19, 0, 0], [0, 3.29, 0.37], [0, 0.48, 2.01]]}, {"site": "Ca", "mean": 1.96, "tensor": [[2.27, 0, 0], [0, 1.39, 0.22], [0, 0.15, 2.21]]}, {"site": "Zn", "mean": 1.68, "tensor": [[1.97, 0, 0], [0, 1.4, 0.16], [0, -0.19, 1.68]]}, {"site": "As1", "mean": -3.06, "tensor": [[-3.3, 0, 0], [0, -3.19, 0.16], [0, -0.04, -2.67]]}, {"site": "As2", "mean": -3.08, "tensor": [[-3.12, 0, 0], [0, -2.9, -0.39], [0, -0.23, -3.23]]}]}, "ground_state": {"method": "r²SCAN+rVV10", "program": "dft", "energy_above_hull_meV_per_atom": 0, "magnetic_order": "none"}, "notes_on_the_results": {"notes": ["Those differ slightly, which adds to the error of any difference between the runs, and can by itself fail a check.", "The field's k-mesh was a little too coarse. So HSE06's response is corrected by two thirds of the change that r²SCAN shows from that mesh to a converged one, since HSE06's electronic permittivity changed by about that share in our tests. Uncorrected, the mean electronic permittivity is 8.51.", "Where the gap without exact exchange is narrow or closed, as it is here, HSE06's electronic permittivity can be far off.", "The remaining notes are on the crystal's structure and ground state.", "At its size, the gap in r²SCAN+rVV10 is typically 20 to 40% too narrow, by our tests, and can be under half the real one."]}, "run_times": {"this_property": ["HSE06 single point (10 atoms, 40 k-points): 23 s on 16 vCPUs (AMD EPYC).", "HSE06 DFPT permittivity and Born charges with their ground state (10 atoms, 40 k-points): 13 min on 32 vCPUs (AMD EPYC).", "r²SCAN DFPT permittivity and Born charges with their ground state (10 atoms, 40 k-points): 69 s on 16 vCPUs (AMD EPYC).", "r²SCAN DFPT permittivity and Born charges with their ground state (10 atoms, 135 k-points, 288-point k-mesh for the density and further k-points of its own for the field's response): 99 s on 16 vCPUs (AMD EPYC).", "Together these used 7.8 vCPU-hours."]}}